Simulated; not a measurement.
{"formula": "RaAgAmTe3", "space_group": "Cmcm", "property": "electric field gradients and quadrupole couplings", "method": {"name": "r²SCAN+rVV10", "program": "dft", "known_error": "In our tests on 74 crystals, none a known magnet or with a U, 83 quadrupole couplings lay typically 10% from the measured ones, but small ones can be far off, and in four salts with nearly degenerate d orbitals Fe's Mössbauer splittings were mostly 1.6 to 3 times too large."}, "notes": ["The gradients are for atoms at rest. Vzz is the tensor's principal value of largest size. A site's number counts its element's sites in the structure's order.", "Spin–orbit coupling is left out, which can move the gradients at and beside Am and Te. In our tests it moved some heavy elements' by next to nothing, and Bi's in Bi₂Se₃ by over half.", "We haven't compared a gradient at Ra with measurement, so the known error doesn't cover it.", "The gradients are those of the magnetic state, whose order, uneven filling of the orbitals or slight distortion can give a site a gradient or an asymmetry that the structure's symmetry forbids. Where it makes a site's atoms differ, the largest is given.", "The remaining notes are on the crystal's structure and ground state.", "Nearly all the compounds of Am and Ra from which the hull is built are copies of like elements' compounds, so a missing competing phase is likelier than usual.", "A partly filled 5f shell has several states in r²SCAN, and a calculation can end in one that is up to 0.1 eV per atom above the lowest, with another gap and another ranking of the magnetic orders. In our tests, r²SCAN's volumes for metals with moments on americium ran from 4 to 15% too large. In our tests against measurement, r²SCAN bound trivalent americium too weakly, by about 0.8 eV for each Am atom, and tetravalent by 0.4. So it can make americium divalent where it really isn't.", "The ground state's moments on americium are the spins alone, without the orbital moments that spin–orbit coupling brings. In trivalent americium, the usual kind, the orbital moment cancels the spin, so americium may really have no moment.", "DFT can miss strong correlation in the 5f bands of americium, so the real states at the Fermi level may be quite different.", "r²SCAN+rVV10 can give a metal moments that are too large, or that the real one lacks, and can choose the wrong order."], "caution": "Some of these results are doubtful; see the notes after them.", "structure": {"cell": {"a": 4.616, "b": 15.132, "c": 11.645}, "sites": [["Ag", "4c", 0, 0.4672, 0.25], ["Ra", "4c", 0, 0.7523, 0.25], ["Am", "4a", 0, 0, 0], ["Te", "4c", 0, 0.0737, 0.25], ["Te", "8f", 0, 0.3611, 0.0526]], "relaxed_in": "r²SCAN+rVV10", "starting_structure": "a guess, made by putting other elements into another crystal's structure, with its cell estimated from like compounds, by learned potentials and a fit to DFT's volumes"}, "values": {"sites": {"Ag": {"Vzz_1e21_V_per_m2": -1.69, "asymmetry": 0.23, "Vzz_axis": "along c"}, "Ra": {"Vzz_1e21_V_per_m2": -2.83, "asymmetry": 0.76}, "Am": {"Vzz_1e21_V_per_m2": null}, "Te1": {"Vzz_1e21_V_per_m2": -11.2, "asymmetry": 0.71}, "Te2": {"Vzz_1e21_V_per_m2": 14.7, "asymmetry": 0.17}}}, "ground_state": {"method": "r²SCAN+rVV10", "program": "dft", "energy_above_hull_meV_per_atom": 0, "magnetic_order": "antiferromagnetic", "kind_of_order_is_decided_in_this_method": false}, "notes_on_the_results": {"notes": ["In 10²¹ V/m², Vzz comes out as +4.6 (asymmetry 0.08) at Am. That isn't given as a value, since the f shell may be partly filled, and this calculation can't be relied on for which of its orbitals are filled.", "By Löwdin's projections, Ag's d orbitals hold 9.85 electrons, and dxy + dx²−y² − (dxz + dyz)/2 − dz² is +0.01, with z along the axis of Vzz. These counts move charge from anions to cations, so they compare only between sites with like neighbours, and to about 0.03 electron. A positive imbalance makes Vzz more positive, but uneven p orbitals, which aren't counted, often outweigh it.", "At Ra, Te1 and Te2, a coarser mesh of k-points may change the gradient by up to a quarter, or by 0.04 × 10²¹ V/m² where it is small.", "The remaining notes are on the crystal's structure and ground state.", "The magnetic order is undecided, since the lowest states are too close to rank with confidence.", "Spin–orbit coupling takes the ground state's density of states at the Fermi level from 0.51 to 0.65 per eV per atom."]}, "run_times": {"this_property": ["r²SCAN+rVV10 single point with electric field gradients, 2 runs (24 atoms, spin-polarised): 4.6 min (144 k-points) and 9.1 min (240 k-points) on 16 vCPUs (Intel Xeon).", "r²SCAN+rVV10 single point (24 atoms, 144 k-points, spin-polarised): 7.7 min on 16 vCPUs (Intel Xeon).", "Together these used 5.7 vCPU-hours."]}}